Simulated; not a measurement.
{"formula": "Y2ScTe2", "space_group": "P4/mbm", "property": "Bader charges", "method": {"name": "r²SCAN+rVV10, with Bader's analysis of the density", "program": "our DFT code", "known_error": "In our tests on over 100 crystals, our DFT code's and VASP's mean charges of an element differed by 0.01 e in the median, and by about 0.3 e at most, in perchlorates, where our DFT code's match a calculation with all the electrons."}, "notes": ["A Bader charge is not an oxidation state: in a salt it's usually smaller, and in an alloy it also counts how the atoms share the space.", "Our own script averages the atoms' charges, and gives any maximum of the density on a bond between two like atoms of a non-metal or metalloid to those atoms.", "Electrons between the atoms, as in an electride, count as an atom's unless the density has a maximum there.", "The values leave out spin–orbit coupling."], "caution": "The crystal's structure or ground state is in some doubt; see the notes after the results.", "values": {"mean_charges_e": {"Y": 1.35, "Sc": 0.77, "Te": -1.73}, "mean_basin_volumes_Å3": {"Y": 18.6, "Sc": 21.1, "Te": 36.7}}, "structure": {"cell": {"a": 8.076, "c": 4.042}, "sites": [["Y", "4g", 0.1526, 0.6526, 0], ["Sc", "2b", 0, 0, 0.5], ["Te", "4h", 0.3495, 0.8495, 0.5]], "relaxed_in": "r²SCAN+rVV10", "starting_structure": "a calculated one from the Alexandria database"}, "ground_state": {"method": "r²SCAN+rVV10", "program": "our DFT code", "energy_above_hull_meV_per_atom": 111, "magnetic_order": "antiferromagnetic"}, "notes_on_the_results": {"notes": ["The remaining notes are on the crystal's structure and ground state.", "Only some starts reach its moments, and DFT often gives such a metal moments that the real one lacks, so this one's may not be real."]}, "run_times": {"this_property": ["Our DFT code, r²SCAN+rVV10 single point with Bader charges (20 atoms, 180 k-points, spin-polarised): 74 s on 16 vCPUs (Intel Xeon)."]}}